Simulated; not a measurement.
{"formula": "Tl2SrPu3O12", "space_group": "P-1", "property": "relaxed structure and formation energy", "method": {"name": "r²SCAN+U (U = 1 eV on Pu)", "program": "dft", "known_error": "On 18 oxides and halides of Np and Pu in our tests, each left out of the fit of its elements' energies, it missed measured formation enthalpies by 0.04 eV per atom on average, but, partly against estimated enthalpies, it put some halides 0.05 to 0.27 too low."}, "notes": ["A learned potential took the relaxation's first steps, and DFT finished it. No distortion of lower symmetry was looked for, except any that an order of spins or orbitals brings, so the crystal may be unstable against one.", "The values with spin–orbit coupling rest on a further run, with no atom moved and the spins started along c. All the others leave it out.", "The hull is built from a list of measured and predicted phases of these elements, in the same method. Most of those were relaxed by a learned potential and then loosely by DFT, which in a few left the potential's cell as it was.", "The energies of the metals with a U, and of O₂, F₂ and Cl₂, each have a shift that is fitted to measured formation enthalpies.", "The density takes Pu's mass number as 244.", "A label such as Pu1 counts that element's sites, in the structure's order.", "Our list of phases has no other structure of this formula, so none was compared.", "The moments on plutonium are the spins alone, without the orbital moment, which opposes the spin and is usually as large or larger. The real moments on plutonium, and their order, may be quite different, or they may vanish.", "Plutonium has no stable isotope, so this crystal is radioactive.", "The formation energy isn't corrected for spin–orbit coupling.", "In our tests on NpO₂ and PuO₂, the gap in r²SCAN+U was 0.9 to 1.4 eV too narrow (against the measured gaps in McCleskey et al., J. Appl. Phys. 113, 013515, 2013).", "With spin–orbit coupling a gap in r²SCAN+U is usually too narrow, so it needn't be nearer the real one than the gap without.", "r²SCAN+U can choose the wrong magnetic order, or give one to a crystal that really has none.", "With a U, an order of the f orbitals can distort a crystal far more than it really does."], "caution": "Some of these results are doubtful; see the notes after them.", "values": {"formation_energy_eV_per_atom": -2.272, "energy_above_hull_meV_per_atom": 171, "band_gap_eV": 1.5, "gap_is_direct": false, "least_direct_gap_eV": 1.54, "density_g_per_cm3": 7.79, "volume_Å3_per_atom": 16.82, "magnetic_order": "ferrimagnetic", "kind_of_order_is_decided_in_this_method": false, "net_moment_μB_per_formula_unit": 2.0, "band_gap_with_spin_orbit_eV": 1.01, "dimensions_of_bonding": 3, "is_polar": false, "nearest_neighbours_Å": {"Pu–O": 1.8, "Tl–O": 2.67, "Sr–O": 2.76}, "neighbours": {"Tl": "5 O at 2.67 to 3.12 Å [2 more O at 3.41 to 3.47 Å]", "Sr": "12 O at 2.76 to 2.92 Å [distorted SrO₁₂ icosahedron]", "Pu1": "6 O (2 at 1.80, 2 at 2.18 and 2 at 2.26 Å, the nearest two 180° apart) [PuO₆ octahedron, uneven bonds, angles 83 to 97°]", "Pu2": "6 O (2 at 1.83 and 4 at 2.09 Å, the nearest two 180° apart) [PuO₆ octahedron, uneven bonds, angles 86 to 94°]", "Pu3": "6 O (2 at 1.83, 2 at 2.02 and 2 at 2.17 Å) [PuO₆ octahedron, uneven bonds, angles 86 to 94°]", "O1": "2 Pu at 2.09 and 2.18 Å (140° apart), 1 Sr at 2.80 Å and 1 Tl at 3.12 Å", "O2, O3 and O6": "1 Pu at 1.80 to 1.83 Å, 1 Tl at 2.67 to 2.77 Å and 1 Sr at 2.84 to 2.92 Å", "O4": "2 Pu at 2.09 and 2.17 Å (142° apart) and 1 Sr at 2.80 Å", "O5": "2 Pu at 2.02 and 2.26 Å (139° apart), 1 Sr at 2.76 Å and 1 Tl at 3.09 Å"}, "shortest_distances_of_other_pairs_Å": {"Tl–Tl": 3.52, "Sr–Pu": 3.54}, "lowest_mixture_of_other_formulas": [{"formula": "PuO2", "space_group": "Fm-3m", "share_of_atoms": 0.333, "formation_energy_eV_per_atom": -3.613, "structure_is_from": "the Materials Project"}, {"formula": "SrPuO4", "space_group": "Pbcm", "share_of_atoms": 0.333, "formation_energy_eV_per_atom": -2.991, "structure_is_by_analogy": true}, {"formula": "Tl2O3", "space_group": "Ia-3", "share_of_atoms": 0.278, "formation_energy_eV_per_atom": -0.872, "structure_is_from": "the Materials Project"}, {"formula": "O2", "share_of_atoms": 0.056}], "energy_above_that_mixture_meV_per_atom": 171}, "structure": {"cell": {"a": 7.076, "b": 7.082, "c": 7.244, "alpha": 68.2, "beta": 68.08, "gamma": 69.31}, "sites": [["Tl", "2i", 0.4022, 0.4064, 0.3693], ["Sr", "1a", 0, 0, 0], ["Pu", "1b", 0, 0, 0.5], ["Pu", "1c", 0, 0.5, 0], ["Pu", "1d", 0.5, 0, 0], ["O", "2i", 0.107, 0.7394, 0.747], ["O", "2i", 0.1303, 0.146, 0.5487], ["O", "2i", 0.1385, 0.5555, 0.1353], ["O", "2i", 0.2575, 0.2667, 0.8971], ["O", "2i", 0.2676, 0.8916, 0.2391], ["O", "2i", 0.45, 0.871, 0.8525]], "relaxed_in": "r²SCAN+U (U = 1 eV on Pu)", "before_relaxation": {"source": "a calculated one from the Alexandria database", "space_group": "R-3m", "cell": {"a": 8.084, "c": 16.71}, "sites": [["Tl", "6c", 0, 0, 0.3868], ["Sr", "3a", 0, 0, 0], ["Pu", "9d", 0.5, 0, 0.5], ["O", "18h", 0.1217, 0.8783, 0.1447], ["O", "18h", 0.1456, 0.8544, 0.7232]]}}, "notes_on_the_results": {"notes": ["The crystal's relaxation began in space group R-3m with 18 atoms in the primitive cell, and didn't keep that symmetry.", "Through its 5 O, Tl shares edges with 2 Sr, and corners with 1 Sr and 7 Pu. Through its 12 O, Sr shares faces with 6 Pu, edges with 4 Tl, and corners with 2 Tl. Through its 6 O, Pu1 shares faces with 2 Sr, and corners with 6 Tl and 4 Pu (Pu–O–Pu 139 to 140°). Through their 6 O, Pu2 and Pu3 each share faces with 2 Sr, and corners with 4 Tl and 4 Pu (Pu–O–Pu 139 to 142°).", "The formation energy is relative to hcp Tl, fcc Sr (ferromagnetic in r²SCAN, unlike the real metal; the moments lower that metal by about 8 meV per Sr atom), Pu's fitted energy and O₂'s fitted energy.", "The magnetic order is undecided, since the lowest states are too close to rank with confidence.", "Occupations of the f shells' natural orbitals, out of 1 for each spin, with U = 1 eV on Pu: Pu1, majority 0.99, 0.97, 0.65, 0.33, 0.32, 0.16, 0.14 and minority 0.55, 0.25, 0.23, 0.14, 0.11, 0.06, 0.00; Pu3, majority 0.99, 0.63, 0.48, 0.36, 0.26, 0.24, 0.17 and minority 0.56, 0.33, 0.26, 0.23, 0.20, 0.18, 0.00; Pu2, majority 0.99, 0.63, 0.47, 0.42, 0.27, 0.24, 0.18 and minority 0.55, 0.29, 0.28, 0.22, 0.20, 0.16, 0.00. These 5f orbitals are found without spin–orbit coupling, which would mix them, so the real states are combinations of them.", "The electrons with a U may settle in several states, and this is the lowest that a search found in this cell. The orbitals with a U have less symmetry than the starting structure, and the atoms were free to follow.", "The band gap is indirect, from Γ to the zone-boundary point k = (0.5, 0.5, 0.5). Both edges of the gap belong to the majority spin. The least direct gap within one spin lies at Γ. Here k is in the reciprocal axes of the conventional cell."]}, "run_times": {"relaxation_and_ground_state": ["The learned potential PET-OMat, first guess at the structure, which DFT may not use (18 atoms): 9 s on 4 vCPUs (Intel Xeon).", "r²SCAN+U single point, 6 runs (18 atoms): from 60 s (50 k-points, spin-polarised) to 2.3 min (24 k-points, spin-polarised, light settings) on 4 vCPUs (Intel Xeon), summing to 8.4 min.", "r²SCAN+U single point, 34 runs: from 12 s (18 atoms, 3×3×3 k-mesh, spin-polarised, light settings) to 4.5 min (18 atoms, 50 k-points, spin-polarised) on 16 vCPUs, summing to 50 min.", "r²SCAN+U search for the lowest filling of the orbitals, 3 runs (18 atoms, spin-polarised, light settings): from 64 s to 6.4 min (both of those: 12 k-points) on 4 vCPUs (Intel Xeon), summing to 12 min.", "r²SCAN+U single point, with its SCF unconverged, 3 runs (18 atoms, 50 k-points, spin-polarised): 11 to 12 min each on 4 vCPUs (Intel Xeon), summing to 34 min.", "r²SCAN+U relaxation, 7 runs (spin-polarised): from 2.1 min (18 atoms, 4×4×4 k-mesh, 4 steps) to 18 min (18 atoms, 4×4×4 k-mesh, 22 steps) on 16 vCPUs (Intel Xeon), summing to 71 min.", "r²SCAN+U single point with band energies, 3 runs (18 atoms, spin-polarised): from 42 s (3×3×3 k-mesh, bands at 17 k-points) to 99 s (144 k-points, bands at 38 k-points) on 16 vCPUs, summing to 3.5 min.", "r²SCAN+U+SOC single point with band energies, 2 runs (18 atoms, 3×3×3 k-mesh): 3.5 min (bands at 17 k-points) and 28 min (with a search for the band edges over many further k-points) on 16 vCPUs (Intel Xeon).", "Together these used 45 vCPU-hours."]}}